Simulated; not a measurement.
{"formula": "Nb2Au3", "space_group": "I4/mmm", "property": "orbital make-up of the electronic states", "method": {"name": "r²SCAN, with Löwdin's projections of the states", "program": "our DFT code", "known_error": "In our tests on 61 crystals, our DFT code and VASP agreed within 0.05 eV on a centre and 1 point on a share nine times in ten, but another choice of orbitals often changes a share by 10 to 60% of itself, and typically moves a centre by 0.1 eV, or by 0.3 for an early metal's d and 0.7 for a metal's p."}, "notes": ["Our DFT code projects the states on free atoms' orbitals, made orthogonal by Löwdin's method, and our own script averages over energy, so counts and shares are approximate.", "A shell's centre is the mean energy of the middle 80% of its filled states, over all its element's atoms, and its marks are the means around their 10% and 90% points. Its count includes its share of the bonds, so a formally empty shell has one too.", "Energies are from the Fermi level, and states are counted down to −12 eV, or −17 for Nb 4d. A shell may have gaps between its marks, so its centre is a mean and needn't be a level. Weight in a distant band can pull a mark far out, and the centre too.", "Densities of states are of both spins, and are converged to about 5%, except beside narrow peaks and in dips. Those at the Fermi level are averaged over about 0.1 eV, so beside a steep edge they take in its tail.", "The rest of the states lies in shells that aren't named, such as most elements' outer s, or in no orbital, as between the atoms. Most metals' empty p shells aren't projected on, so their neighbours' counts and shares take in part of that weight.", "These states are calculated without spin–orbit coupling, which would split Au 5d."], "structure": {"cell": {"a": 2.909, "c": 20.624}, "sites": [["Nb", "4e", 0, 0, 0.3998], ["Au", "2a", 0, 0, 0], ["Au", "4e", 0, 0, 0.1974]], "relaxed_in": "r²SCAN", "starting_structure": "a calculated one from the Alexandria database"}, "values": {"filled_shells": {"Nb 4d": {"electrons_per_atom": 4.3, "centre_eV": -2.3, "lower_mark_eV": -6.1, "upper_mark_eV": -0.4}, "Au 5d": {"electrons_per_atom": 9.6, "centre_eV": -5.08, "lower_mark_eV": -6.6, "upper_mark_eV": -3.0}}, "states_at_the_fermi_level_per_eV_per_atom": 0.66, "mean_states_per_eV_per_atom_in_ranges_from_the_fermi_level": {"−1.5 to 0 eV": 0.76, "−0.3 to 0 eV": 0.75, "0 to 0.3 eV": 0.62, "0 to 1.5 eV": 0.59}, "shares_at_the_fermi_level_percent": {"Nb 4d": 66, "Au 5d": 14, "the rest": 20}, "states_at_the_fermi_level_per_eV_per_atom_of_its_element": {"Nb 4d": 1.1, "Au 5d": 0.15}}, "ground_state": {"method": "r²SCAN", "program": "our DFT code", "energy_above_hull_meV_per_atom": 35, "magnetic_order": "none"}, "notes_on_the_results": {"notes": ["Within 1.5 eV of the Fermi level the density of states, per eV and atom and averaged over about 0.1 eV, is highest (1.01) at −1.45 eV. It stays above half of that from −2.28 to +1.18 eV. Within 1.5 eV of the Fermi level it is lowest (0.34) at +1.45 eV."]}, "run_times": {"this_property": ["Our DFT code, r²SCAN single point with density of states (5 atoms, 12×12×12 k-mesh, 23×23×23 k-mesh for the density of states): 20 s on 16 vCPUs (AMD EPYC)."]}}